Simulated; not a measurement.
{"property": "core-level binding energies and their shifts (XPS)", "surface": "amorphous InGaZnO₄ with 6.9 OH per nm²", "species": "What this step leaves on the surface.", "step": "Later ligand exchange, on amorphous InGaZnO₄ with 6.9 OH per nm²: first ZrCl₄ binds at O–H and loses Cl as HCl; and in this step the grafted group loses Cl as HCl to another O–H", "equation": "O–H* + O–ZrCl₃* → (O)₂ZrCl₂* + HCl", "notation": "A star marks what is bound to the surface. The atoms before a grafted atom count the surface's hydrogens that its ligands have taken, and it may be bonded to more.", "molecules": ["ZrCl₄, zirconium tetrachloride", "HCl, hydrogen chloride"], "structure_from": "r²SCAN+rVV10 in our DFT code relaxed it, after a search with a learned potential. In that functional the step's energy is +1.53 eV, where a negative one is downhill. That doesn't show that the step occurs, and the product may have lower forms.", "series": ["Core levels after a step on several surfaces: first ZrCl₄ binds at X–H and loses Cl as HCl; and in this step the grafted group loses Cl as HCl to another X–H, changing the surface", "Core levels after a step on amorphous InGaZnO₄ with 6.9 OH per nm²: first MCl₄ binds at O–H and loses Cl as HCl; and in this step the grafted group loses Cl as HCl to another O–H, changing the central atom M", "Core levels after a step on amorphous InGaZnO₄ with 6.9 OH per nm²: first ZrL₄ binds at O–H and loses L as HL; and in this step the grafted group loses L as HL to another O–H, changing the ligand L", "Core levels after a step on amorphous InGaZnO₄ with 6.9 OH per nm²: ZrCl₄ loses one Cl after another, the first as it arrives from the gas, changing the number of ligands already lost"], "slab": "The slab was cut from a glass that the learned potential PET-MAD-S 1.6 quenched from the melt, and that r²SCAN+rVV10 relaxed to zero stress. Its lower part is held, and carries three split water molecules. That potential placed the water, and annealed the slab, and r²SCAN+rVV10 then chose among several forms. Here its cell has 55 O, 12 Zn, 12 In, 12 Ga, 12 H, Zr and 2 Cl in all, on 1.16 nm², which makes 0.86 of the added species per nm². This is one patch of 1.2 nm² of one glass, whose sites differ from each other and from other patches'. The clean face is metastable, as a rearranged form of a slab of 105 atoms lies about 0.4 eV lower in r²SCAN+rVV10.", "definition": "A binding energy is the energy that takes one electron out of that atom's core shell, with the other electrons relaxed and the nuclei held, as in the main line of an X-ray photoelectron spectrum (XPS). It counts from the clean face's vacuum level, with the substrate's own lines held where they are on the clean face, as spectra are aligned in practice. A measured spectrum counts from the sample's Fermi level, and so lies several eV lower, so it's the distances between the lines here, the substrate's included, that compare with one. A shift is this line less the other, so that a positive one is a higher binding energy. Its initial-state part is the change in the depth of the shell's Kohn–Sham level without a hole, and its final-state part is the rest, which is negative where the hole is better screened. Satellites, multiplets and vibrations are left out.", "method": "Plane-wave PAW DFT in VASP 6.6.1, in r²SCAN, HSE06 and PBEsol, all on that one structure, with a cutoff of 450 eV, real-space projectors, Gaussian smearing of 0.05 eV, the Γ point, and the Coulomb kernel cut off across the vacuum. The PAW files are O, Zn, In_d, Ga_d, H, Zr_sv and Cl_GW. Each energy is the difference of two self-consistent total energies, with and without the hole (ΔSCF). The hole is spherical and has no spin, and the rest of the core is frozen. The runs have no spin. The electron leaves the slab. Our own classical correction turns the thin slab, with a hole in every cell, into a thick solid with one hole. It treats the hole as a charge in a layered dielectric (after Komsa and Pasquarello, Phys. Rev. Lett. 110, 095505, 2013), whose permittivity is the slab's own answer to a field in r²SCAN. With a hole the bands' fillings are held, with few or no empty bands, so VASP's warnings of too few bands and of their order are expected. The energy is minimised until a step gains under 3 meV, or for at most 16 steps (twice, if those still gain over 30), in PBEsol from the ground state's orbitals, and then in each other functional from the last one's. That aims at the state which grows out of the ground state, though where the hole pulls an empty level down, electrons can drift into it. Charges are Bader's, from critic2, and count the hole's own. They're only a rough guide to a shift, since a hole makes its atom's basin swell, and the border between two atoms of one element moves easily. So a species' gain of Bader electrons overstates what the hole draws from the slab, most of all where its atom is bonded to the surface. A bond here is a distance within about 0.4 Å of the sum of two covalent radii.", "scale": "The calculation gives only differences, so each functional is made to match one measured line of each element, which no shift depends on: Zr 3d5/2 at 178.8 eV from the Fermi level in zirconium (as given by the X-Ray Data Booklet), with HSE06 made to match r²SCAN on ZrCl4 gas instead; Cl 2p3/2 at 207.39 eV in HCl gas (as given by Beach, 1985); Ga 2p3/2 at 1116.4 eV from the Fermi level in gallium (as given by the X-Ray Data Booklet), with HSE06 made to match r²SCAN on GaMe3 gas instead; O 1s at 539.9 eV in H2O gas (as given by Ozaki et al., 2016); Zn 2p3/2 at 1021.8 eV from the Fermi level in zinc (as given by the X-Ray Data Booklet), with HSE06 made to match r²SCAN on ZnMe2 gas instead; In 3d5/2 at 443.9 eV from the Fermi level in indium (as given by the X-Ray Data Booklet), with HSE06 made to match r²SCAN on InMe3 gas instead. ", "known_errors": "Our lab check was on OH, water and small molecules on oxides, half of them on TiO₂. r²SCAN missed 14 measured shifts between two lines of one element in one sample by 0.30 eV on average, or 11% of their mean size (HSE06 by 0.31 eV and PBEsol by 0.29 eV), and by 1.1 at most, and had the right sign in 14 of the 14 of 0.2 eV or more. It missed 4 distances between lines of unlike elements by 0.34 eV on average, or 0.16% (HSE06 by 0.26 eV and PBEsol by 0.53 eV), and by 0.5 at most. That met our own marks. It had no case like this one, with such a species on this sort of substrate, so these values' errors may be larger. A transition metal's own line in a compound is less sure: r²SCAN missed 6 measured shifts of Ti, Cr, Fe and Co between gases by 0.45 eV on average, or 18% (HSE06 by 0.30 eV). The scale of Zr, Ga, Zn and In is set in a metallic crystal, and carries over to other materials less well. On such scales r²SCAN's binding energies of gases were off from measurements by -0.1 to +0.1 eV for Sn, -1.2 to -0.3 eV for Ti, -1.1 to -0.3 eV for Cr, +0.3 to +0.4 eV for Fe and +0.2 to +0.9 eV for Co (at most 0.3%), and no other element was tested. A distance between such a line and another element's has that error too, and shifts between like compounds should be surer. On the molecules by which we chose the PAW files, r²SCAN's shifts differed on average from those of all-electron PySCF, whose whole core relaxes, by 0.05 eV for Zr (2%; 4 molecules; 0.05 eV in the final-state part alone), 0.09 eV for Cl (3%; 7 molecules; 0.03 eV in the final-state part alone), 0.04 eV for Ga (2%; 4 molecules; 0.29 eV in the final-state part alone), 0.03 eV for O (2%; 8 molecules; 0.05 eV in the final-state part alone), 0.14 eV for Zn (6%; 3 molecules; 0.29 eV in the final-state part alone) and 0.04 eV for In (2%; 3 molecules; 0.08 eV in the final-state part alone). In tests on a few insulators and semiconductors, a line moved by 0.03 eV on average and 0.16 at most with the holes twice as far apart, at the same coverage (21 holes, in PBEsol); by 0.03 eV on average and 0.10 at most with a thicker slab (9 holes, in PBEsol); by 0.01 eV on average and 0.08 at most with a finer k-mesh (15 holes, in PBEsol); by 0.03 eV on average and 0.13 at most with a cutoff of 600 eV and exact projectors (9 holes, in r²SCAN). Between our thin slabs of one compound, the distance of the substrate's own lines from each other varies by up to about 0.4 eV (0.7 in SrTiO₃). No shift of a surface species from a free molecule was checked against measurements, and such a one also has the error of the face's vacuum level. The lines are for this coverage, and include the field of the species in the other cells. In three PBEsol tests outside metals, a quarter of the coverage moved a line by 0.14 to 0.37 eV, or 14 to 27% of the species' change to the vacuum level. A line also depends on its structure: bonds 0.02 Å shorter moved one molecule's Hf 4f by 0.22 eV.", "not_calculated": "The lines of 1 further sort of atom in or beside the species.", "substrate": {"about": "Its own lines are of a hole on one atom near the clean slab's middle, which is only 5 Å under its outermost atoms, moved by their initial-state shifts to the mean of that element's atoms there.", "binding_energy_eV": {"In 3d5/2": {"r²SCAN": 448.97, "HSE06": 449.05, "PBEsol": 448.82}, "Ga 2p3/2": {"r²SCAN": 1121.72, "HSE06": 1121.84, "PBEsol": 1121.49}, "Zn 2p3/2": {"r²SCAN": 1025.85, "HSE06": 1025.97, "PBEsol": 1025.75}, "O 1s": {"r²SCAN": 534.55, "HSE06": 534.54, "PBEsol": 534.64}}, "standard_deviation_of_those_atoms'_levels_in_r²SCAN_eV": {"In": 0.35, "Ga": 0.36, "Zn": 0.21, "O": 0.43}, "electronic_permittivity_in_the_slab's_middle_in_r²SCAN": 4.0, "change_of_the_vacuum_level_from_the_clean_face's_in_r²SCAN_eV": 1.43}, "lines": [{"line": "Zr 3d5/2", "atom": "Zr1", "which_is": "Zr in Cl2Zr, bonded to 2 Cl, and to 3 O of the surface", "atoms_like_it_with_itself": 1, "bond_lengths_ang": {"Cl": [2.38, 2.58], "surface O": [1.88, 1.95, 2.43]}, "height_over_the_clean_face's_outermost_heavy_atom_ang": 0.4, "binding_energy_eV": {"r²SCAN": 185.88, "HSE06": 185.91, "PBEsol": 185.54}, "shifts": [{"from": "free ZrCl4's Zr bonded to 4 Cl", "eV": {"r²SCAN": -3.47, "HSE06": -3.45, "PBEsol": -3.42}, "initial-state_part_in_r²SCAN_eV": -2.51, "final-state_part_in_r²SCAN_eV": -0.96}], "in_r²SCAN": {"bader_charge_without_and_with_the_hole_e": [2.47, 2.48], "species'_gain_of_bader_electrons_with_the_hole": 0.64, "correction_for_the_hole's_images_already_included_eV": 2.94}}, {"line": "Cl 2p3/2", "atom": "Cl2", "which_is": "Cl in Cl2Zr, bonded to Zr, and to Ga of the surface", "atoms_like_it_with_itself": 1, "bond_lengths_ang": {"Zr": [2.58], "surface Ga": [2.6]}, "height_over_the_clean_face's_outermost_heavy_atom_ang": 0.2, "binding_energy_eV": {"r²SCAN": 203.35, "HSE06": 203.39, "PBEsol": 203.33}, "shifts": [{"from": "free ZrCl4's Cl bonded to Zr", "eV": {"r²SCAN": -2.65, "HSE06": -2.64, "PBEsol": -2.67}, "initial-state_part_in_r²SCAN_eV": -1.51, "final-state_part_in_r²SCAN_eV": -1.14}], "in_r²SCAN": {"bader_charge_without_and_with_the_hole_e": [-0.71, 0.02], "species'_gain_of_bader_electrons_with_the_hole": 0.26, "correction_for_the_hole's_images_already_included_eV": 2.89}}, {"line": "Cl 2p3/2", "atom": "Cl3", "which_is": "Cl in Cl2Zr, bonded to Zr", "atoms_like_it_with_itself": 1, "bond_lengths_ang": {"Zr": [2.38]}, "height_over_the_clean_face's_outermost_heavy_atom_ang": 2.7, "binding_energy_eV": {"r²SCAN": 202.65, "HSE06": 202.69, "PBEsol": 202.69}, "shifts": [{"from": "free ZrCl4's Cl bonded to Zr", "eV": {"r²SCAN": -3.35, "HSE06": -3.34, "PBEsol": -3.32}, "initial-state_part_in_r²SCAN_eV": -2.5, "final-state_part_in_r²SCAN_eV": -0.85}], "in_r²SCAN": {"bader_charge_without_and_with_the_hole_e": [-0.66, 0.08], "species'_gain_of_bader_electrons_with_the_hole": 0.27, "correction_for_the_hole's_images_already_included_eV": 3.22}}, {"line": "Ga 2p3/2", "atom": "Ga4", "which_is": "surface Ga bonded to 4 O, and to Cl of the species", "atoms_like_it_with_itself": 1, "bond_lengths_ang": {"O": [1.85, 1.85, 1.9, 1.95], "species Cl": [2.6]}, "height_over_the_clean_face's_outermost_heavy_atom_ang": -2.3, "binding_energy_eV": {"r²SCAN": 1122.09, "HSE06": 1122.25, "PBEsol": 1121.86}, "shifts": [{"from": "the substrate's own line", "eV": {"r²SCAN": 0.37, "HSE06": 0.41, "PBEsol": 0.37}, "initial-state_part_in_r²SCAN_eV": 0.23, "final-state_part_in_r²SCAN_eV": 0.14}], "in_r²SCAN": {"bader_charge_without_and_with_the_hole_e": [1.91, 2.27], "correction_for_the_hole's_images_already_included_eV": 2.66}}, {"line": "O 1s", "atom": "O5", "which_is": "surface O bonded to Ga, Zn and In, and to Zr of the species", "atoms_like_it_with_itself": 1, "bond_lengths_ang": {"Ga": [1.9], "Zn": [1.95], "In": [2.29], "species Zr": [2.43]}, "height_over_the_clean_face's_outermost_heavy_atom_ang": -1.9, "binding_energy_eV": {"r²SCAN": 534.98, "HSE06": 534.99, "PBEsol": 535.08}, "shifts": [{"from": "the substrate's own line", "eV": {"r²SCAN": 0.43, "HSE06": 0.45, "PBEsol": 0.43}, "initial-state_part_in_r²SCAN_eV": 0.37, "final-state_part_in_r²SCAN_eV": 0.06}], "in_r²SCAN": {"bader_charge_without_and_with_the_hole_e": [-1.31, -0.82], "correction_for_the_hole's_images_already_included_eV": 2.69}}, {"line": "Zn 2p3/2", "atom": "Zn6", "which_is": "surface Zn bonded to 4 O", "atoms_like_it_with_itself": 1, "bond_lengths_ang": {"O": [1.89, 1.95, 2.01, 2.03]}, "height_over_the_clean_face's_outermost_heavy_atom_ang": -2.6, "binding_energy_eV": {"r²SCAN": 1026.03, "HSE06": 1026.16, "PBEsol": 1025.94}, "shifts": [{"from": "the substrate's own line", "eV": {"r²SCAN": 0.18, "HSE06": 0.19, "PBEsol": 0.19}, "initial-state_part_in_r²SCAN_eV": 0.0, "final-state_part_in_r²SCAN_eV": 0.18}], "in_r²SCAN": {"bader_charge_without_and_with_the_hole_e": [1.31, 1.9], "correction_for_the_hole's_images_already_included_eV": 2.6}}, {"line": "O 1s", "atom": "O7", "which_is": "surface O bonded to 2 Zn, and to Zr of the species", "atoms_like_it_with_itself": 1, "bond_lengths_ang": {"Zn": [1.92, 2.01], "species Zr": [1.95]}, "height_over_the_clean_face's_outermost_heavy_atom_ang": -0.3, "binding_energy_eV": {"r²SCAN": 534.7, "HSE06": 534.67, "PBEsol": 534.83}, "shifts": [{"from": "the substrate's own line", "eV": {"r²SCAN": 0.15, "HSE06": 0.13, "PBEsol": 0.19}, "initial-state_part_in_r²SCAN_eV": -0.12, "final-state_part_in_r²SCAN_eV": 0.27}], "in_r²SCAN": {"bader_charge_without_and_with_the_hole_e": [-1.25, -0.77], "correction_for_the_hole's_images_already_included_eV": 2.84}}], "agreement_of_the_functionals": {"shifts_whose_sign_they_agree_on": 7, "shifts_whose_sign_they_disagree_on": 0, "their_mean_span": "0.04 eV, or 2% of the shifts' mean size"}, "clean_face's_top_atoms'_binding_energies_in_r²SCAN_eV": ["O bonded to H, Ga and In, 2.7 Å deep: 535.99", "O bonded to H, Ga and In, 0.3 Å deep: 537.20", "Ga bonded to 4 O, 2.0 Å deep: 1121.90", "Ga bonded to 4 O, 2.5 Å deep: 1122.23", "Zn bonded to 4 O, 1.8 Å deep: 1026.25", "O bonded to H and Ga, 0.0 Å deep: 536.09", "O bonded to H and Ga, 0.4 Å deep: 536.46", "O bonded to H and 2 Zn, 1.8 Å deep: 536.45", "O bonded to H, In and Zn, 0.5 Å deep: 535.83", "Ga bonded to 5 O, 1.8 Å deep: 1122.26"], "structure": {"about": "In Å, with z along the outward normal. The atoms with lines are numbered, and the rest of the species and the slab's nearest atoms follow.", "cell_ang": [[10.829, 0.0, 0.0], [0.318, 10.751, 0.0], [0.0, 0.0, 25.0]], "atoms": ["Zr1 0.00 0.00 0.00", "Cl2 -1.80 1.84 -0.13", "Cl3 -0.29 -0.21 2.35", "Ga4 -1.51 2.00 -2.71", "O5 -0.25 0.64 -2.33", "Zn6 2.45 -1.92 -2.94", "O7 -0.33 -1.80 -0.68", "O -3.30 1.61 -2.97", "O -0.75 3.68 -2.51", "O 1.83 0.39 -0.19", "O 2.51 -0.04 -3.15", "Zn -0.06 -3.53 -1.45", "O -0.96 1.87 -4.58", "O 3.51 -3.37 -2.18", "Zn -0.80 -1.22 -2.56", "O 0.57 -2.59 -3.13", "O 3.60 -1.98 -4.61", "In 0.89 0.82 -4.30", "H 4.10 -3.20 -1.43", "H -2.98 4.17 0.06", "Zn 4.70 -3.55 -3.74", "H 2.40 -4.80 -2.71", "In 2.65 1.46 -1.72", "Ga 3.86 -0.17 -5.07", "Ga -1.20 3.52 -5.42", "O -2.65 -1.35 -2.87", "O 1.94 2.72 -3.36", "Ga 0.07 -2.85 -4.88", "In -3.38 -0.09 -4.34", "O -1.90 -4.08 -2.39", "O -2.70 4.31 -4.71"]}, "run_times": ["the ground state of a slab in VASP, in PBEsol and then r²SCAN and then HSE06, with its answer to a field (106 atoms): 1,935 s on 16 vCPUs (AMD EPYC).", "a core hole of a slab in VASP, in PBEsol and then r²SCAN and then HSE06, 7 runs (106 atoms): 1,125 to 1,523 s each on 16 vCPUs (AMD EPYC, Intel Xeon)."]}